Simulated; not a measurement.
{"formula": "Ta3WMn4", "space_group": "Pmmm", "property": "electric field gradients and quadrupole couplings", "method": {"name": "r²SCAN", "program": "dft", "known_error": "In our tests on 74 crystals, 83 quadrupole couplings of various elements lay typically 10% from the measured ones, and within 25% four times in five, though small ones can be far off."}, "notes": ["The gradients are for atoms at rest. Vzz is the tensor's principal value of largest size. A coupling is the size of eQVzz/h, for the isotope's tabulated quadrupole moment Q (Stone, IAEA, INDC(NDS)-0833, 2021). A site's number counts its element's sites in the structure's order.", "Spin–orbit coupling is left out, which can move the gradients at and beside Ta and W. In our tests it moved some heavy elements' by next to nothing, and Bi's in Bi₂Se₃ by over half.", "We haven't compared a gradient at W with measurement, so the known error doesn't cover it."], "caution": "Some of these results are doubtful; see the notes after them.", "structure": {"cell": {"a": 3.027, "b": 4.284, "c": 8.562}, "sites": [["Ta", "1a", 0, 0, 0], ["Ta", "2r", 0, 0.5, 0.2517], ["W", "1c", 0, 0, 0.5], ["Mn", "1f", 0.5, 0.5, 0], ["Mn", "1h", 0.5, 0.5, 0.5], ["Mn", "2s", 0.5, 0, 0.2554]], "relaxed_in": "r²SCAN", "starting_structure": "a calculated one from the Alexandria database"}, "values": {"sites": {"Ta1": {"Vzz_1e21_V_per_m2": 1.82, "asymmetry": 0.83, "isotope": "181Ta", "quadrupole_coupling_size_MHz": 139, "highest_NQR_line_MHz": 27.6}, "Ta2": {"Vzz_1e21_V_per_m2": null}, "W": {"Vzz_1e21_V_per_m2": -2.64, "asymmetry": 0.73}, "Mn1": {"Vzz_1e21_V_per_m2": -1.11, "asymmetry": 0.27, "Vzz_axis": "along a", "isotope": "55Mn", "quadrupole_coupling_size_MHz": 8.86, "highest_NQR_line_MHz": 2.62}, "Mn2": {"Vzz_1e21_V_per_m2": 0.88, "asymmetry": 0.55, "Vzz_axis": "along a", "isotope": "55Mn", "quadrupole_coupling_size_MHz": 7.04, "highest_NQR_line_MHz": 2.01}, "Mn3": {"Vzz_1e21_V_per_m2": -0.13, "asymmetry": 0.37, "Vzz_axis": "along c", "isotope": "55Mn", "quadrupole_coupling_size_MHz": 1.07, "highest_NQR_line_MHz": 0.314}}}, "ground_state": {"method": "r²SCAN", "program": "dft", "energy_above_hull_meV_per_atom": 74, "magnetic_order": "none"}, "notes_on_the_results": {"notes": ["In 10²¹ V/m², Vzz comes out as +0.07 (asymmetry 0.95) at Ta2. That isn't given as a value, since it changes much with the k-points.", "At Mn3, a coarser mesh of k-points changes the gradient by 19%.", "By Löwdin's projections, Mn1's d orbitals hold 5.99 electrons, and dxy + dx²−y² − (dxz + dyz)/2 − dz² is −0.02, with z along the axis of Vzz; Mn2's d orbitals hold 5.96 electrons, and dxy + dx²−y² − (dxz + dyz)/2 − dz² is +0.02, with z along the axis of Vzz; Mn3's d orbitals hold 5.97 electrons, and dxy + dx²−y² − (dxz + dyz)/2 − dz² is +0.04, with z along the axis of Vzz. These counts move charge from anions to cations, so they compare only between sites with like neighbours, and to about 0.03 electron. A positive imbalance makes Vzz more positive, but uneven p orbitals, which aren't counted, often outweigh it.", "At Ta1 and W, a coarser mesh of k-points may change the gradient by up to a quarter, or by 0.04 × 10²¹ V/m² where it is small.", "Where the asymmetry is near 1, Vzz's sign and axis say little."]}, "run_times": {"this_property": ["r²SCAN single point with electric field gradients, 2 runs (8 atoms): 15 s (1,650 k-points) and 26 s (3,458 k-points) on 16 vCPUs (AMD EPYC).", "r²SCAN single point (8 atoms, 800 k-points): 41 s on 4 vCPUs (AMD EPYC).", "Together these used 14 vCPU-minutes."]}}